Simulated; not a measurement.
{"formula": "SrAgAuSn2", "space_group": "I-4m2", "property": "Mössbauer parameters", "of": {"nucleus": "197Au"}, "method": {"name": "r²SCAN", "program": "dft", "known_error": "Those of linear gold(I) were 11 to 38% too small, and those of square-planar gold(III) up to 1.9 mm/s off, most of all where the measured one is near zero."}, "notes": ["Spin–orbit coupling is left out, which can move the gradients at and beside Au and Sn. In our tests it moved some heavy elements' by next to nothing, and Bi's in Bi₂Se₃ by over half."], "values": {"sites": {"Au": {"isomer_shift_mm_per_s": null, "quadrupole_splitting_mm_per_s": -0.29, "Vzz_1e21_V_per_m2": -2.76, "asymmetry": 0, "Vzz_axis": "along c"}}}, "structure": {"cell": {"a": 4.73, "c": 11.407}, "sites": [["Sr", "2a", 0, 0, 0], ["Ag", "2c", 0, 0.5, 0.25], ["Au", "2d", 0, 0.5, 0.75], ["Sn", "4e", 0, 0, 0.3757]], "relaxed_in": "r²SCAN", "starting_structure": "a calculated one from the Alexandria database"}, "ground_state": {"method": "r²SCAN", "program": "dft", "energy_above_hull_meV_per_atom": 21, "magnetic_order": "none"}, "notes_on_the_results": {"notes": ["The parameters are for atoms at rest. Velocities are for the γ ray of 77.3 keV. The splitting has the sign of eQVzz, for the ground level's tabulated quadrupole moment Q of +547 mb (Stone, IAEA, INDC(NDS)-0833, 2021).", "At Au the isomer shift comes out as +2.32 mm/s.", "By Löwdin's projections in the DFT code, Au's d orbitals hold 9.67 electrons, and dxy + dx²−y² − (dxz + dyz)/2 − dz² is +0.01, with z along the axis of Vzz. These counts move charge from anions to cations, so they compare only between sites with like neighbours, and to about 0.03 electron. A positive imbalance makes Vzz more positive, but uneven p orbitals, which aren't counted, often outweigh it.", "The isomer shift is against a source in Pt, from the density at the nucleus by a straight line that is fitted to the measured shifts of 12 sites. It misses those by nearly a fifth of their range, so the shift isn't given as a value."]}, "run_times": {"this_property": ["r²SCAN single point with electric field gradients (5 atoms, 3,200 k-points): 96 s on 4 vCPUs (Intel Xeon).", "r²SCAN single point with electric field gradients on a coarser k-mesh as a check (5 atoms, 1,600 k-points): 42 s on 4 vCPUs (Intel Xeon).", "r²SCAN single point (5 atoms, 864 k-points): 26 s on 4 vCPUs (AMD EPYC).", "Together these used 11 vCPU-minutes."]}}